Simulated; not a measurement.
{"formula": "CaCuHg2F8", "space_group": "P-1", "property": "effective masses", "method": {"name": "r²SCAN without spin–orbit coupling or phonons, as the bare bands' conductivity masses, averaged over each edge's carriers at 300 K", "program": "The DFT code and BoltzTraP2 26.3.1", "known_error": "We have no test on magnets or on bands as narrow as its holes', whose masses depend strongly on the functional, and whose real carriers often hop as small polarons."}, "notes": ["A carrier's mass is the harmonic mean over directions.", "The distance to the next band is the least at one k-point, among the states within 0.1 eV of the edge.", "A density-of-states mass is that of one band with both spins which would hold as many carriers.", "Spin–orbit coupling on its heavy atoms can change the masses markedly.", "The moments are held in their order, which a real crystal may have lost at 300 K. Another order, even of nearly the same energy, can halve or double a heavy mass.", "Values are capped at 50 mₑ. A heavier mass is only rough, and the interpolation's noise can make it far too light.", "Coordinates of k are in the reciprocal axes of the conventional cell.", "The remaining notes are on the crystal's structure and ground state.", "r²SCAN can choose the wrong magnetic order, or give one to a crystal that really has none."], "caution": "Some of these results are doubtful; see the notes after them.", "structure": {"cell": {"a": 3.891, "b": 5.453, "c": 7.749, "alpha": 84.19, "beta": 89.03, "gamma": 85.85}, "sites": [["Ca", "1a", 0, 0, 0], ["Cu", "1b", 0, 0, 0.5], ["Hg", "2i", 0.4902, 0.4712, 0.256], ["F", "2i", 0.0322, 0.3162, 0.7743], ["F", "2i", 0.0448, 0.1634, 0.2755], ["F", "2i", 0.3988, 0.771, 0.4789], ["F", "2i", 0.4974, 0.7599, 0.9799]], "relaxed_in": "r²SCAN", "starting_structure": "a calculated one from the Alexandria database"}, "values": {"electron_mass_mₑ": 0.93, "electron_masses_by_direction_mₑ": {"at 15° from [1−10]": 0.6, "at 15° from [111]": 1.1, "at 7° from [11−1]": 1.6}, "electron_density_of_states_mass_mₑ": 0.54, "effective_density_of_conduction_states_at_300_K_per_cm3": 1e+19, "conduction_bottom_at": "Γ", "distance_to_the_next_conduction_band_of_its_spin_eV": 0.35, "distance_to_the_conduction_bottom_of_the_other_spin_eV": 0.13, "hole_mass_mₑ": 13, "hole_masses_by_direction_mₑ": {"along a": 4.4, "at 11° from b": "over 50", "at 10° from the normal to the ab plane": "over 50"}, "hole_density_of_states_mass_mₑ": 11, "effective_density_of_valence_states_at_300_K_per_cm3": 9.5e+20, "valence_top_at": "zone-boundary point k = (0, 0, 0.5)", "distance_to_the_next_valence_band_of_its_spin_eV": 0.35, "distance_to_the_valence_top_of_the_other_spin_eV": 0.24}, "ground_state": {"method": "r²SCAN", "program": "dft", "energy_above_hull_meV_per_atom": 37, "magnetic_order": "ferromagnetic", "kind_of_order_is_decided_in_this_method": false}, "notes_on_the_results": {"notes": ["The valence band comes within 0.02 eV of its top at Γ too.", "Holes, whose edge lies at the zone-boundary point k = (0, 0, 0.5): 4.42 mₑ along a, 210 at 11° from b and 930 at 10° from the normal to the ab plane, with a harmonic mean of 12.9. Their band comes within 0.02 eV of that edge at Γ, where the gap counts as direct. Their density-of-states mass, that of one band with both spins which would hold as many carriers as all their valleys do, is 11.3 mₑ. At the edge's own wavevector, the next band of its spin lies 0.42 eV lower. Among the states within 0.1 eV of the edge, that vertical distance falls to about 0.35 eV. The other spin's edge lies about 0.24 eV lower.", "HSE06 puts the valence top near k = (0.25, 0.08, 0.5), so the holes' masses may differ from these.", "The gap of these bands, 1.91 eV, is well under HSE06's, 4.03, but HSE06 can overstate the gaps of such compounds, so either may be the nearer.", "The remaining notes are on the crystal's structure and ground state.", "The magnetic order is undecided, since the lowest states are too close to rank with confidence.", "The gap depends on the order: in r²SCAN and on the same k-points, another state, with opposed spins and no net moment, has a gap that is 0.06 eV wider.", "Without a U, the gap in r²SCAN of a compound with moments on an open d shell can be several times too narrow."]}, "run_times": {"this_property": ["r²SCAN single point with band energies, 6 runs (12 atoms, 240 k-points, spin-polarised): from 25 s (bands at 170 k-points) to 52 s (bands at 320 k-points) on 16 vCPUs, summing to 3.9 min.", "BoltzTraP2, band interpolation and Boltzmann transport (12 atoms, 7 bands, 632 irreducible k-points): 12 s on 4 vCPUs (Intel Xeon).", "Together these used 63 vCPU-minutes."]}}